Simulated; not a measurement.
{"formula": "NaBiO2", "space_group": "C2/c", "property": "electronic permittivity and Born charges", "method": {"name": "HSE06 perturbation theory, with the ions held, on the structure from r²SCAN", "program": "dft", "known_error": "In our tests of HSE06 on 19 crystals without moments, the electronic permittivity was typically 2% from the measured one, and at worst 35% too low."}, "notes": ["The indices and the reflectance, at normal incidence, hold well below the gap and above the vibrations, and the polarisability is by Clausius and Mossotti's relation. A single permittivity is a mean over directions, and the single index and the reflectance follow from the mean electronic permittivity. The principal indices are listed lowest first, and the birefringence is their spread.", "Tensors have x along a and y in the plane of a and b, and a Born tensor is that of the atom at its site's listed position, with a row for each direction of the field.", "The structure's stability wasn't tested in HSE06.", "The values leave out spin–orbit coupling.", "The remaining notes are on the crystal's structure and ground state.", "The gap in r²SCAN is typically 20 to 30% too narrow, by our tests."], "caution": "Some of these results are doubtful; see the notes after them.", "values": {"electronic_permittivity": 4.52, "refractive_index": 2.13, "principal_refractive_indices": [2.038, 2.066, 2.265], "birefringence": 0.227, "reflectance_below_the_gap": 0.13, "electronic_polarisability_Å3_per_formula_unit": 7.99, "electronic_permittivity_tensor": [[4.75, 0, -0.48], [0, 4.27, 0], [-0.48, 0, 4.54]], "born_charges_e": [{"site": "Na", "mean": 1.18, "tensor": [[1.15, 0, 0.07], [0, 1.19, 0], [0.06, 0, 1.21]]}, {"site": "Bi", "mean": 3.5, "tensor": [[3.64, 0, -1.16], [0, 2.89, 0], [-1.18, 0, 3.96]]}, {"site": "O", "mean": -2.34, "tensor": [[-2.39, 1.4, 0.54], [0.91, -2.04, -0.15], [0.56, -0.56, -2.58]]}]}, "structure": {"cell": {"a": 7.374, "b": 7.223, "c": 5.883, "beta": 127.64}, "sites": [["Na", "4e", 0, 0.1275, 0.25], ["Bi", "4e", 0, 0.6182, 0.25], ["O", "8f", 0.2114, 0.4237, 0.249]], "relaxed_in": "r²SCAN", "starting_structure": "a measured one from the Crystallography Open Database"}, "ground_state": {"method": "r²SCAN", "program": "dft", "energy_above_hull_meV_per_atom": 0, "magnetic_order": "none"}, "notes_on_the_results": {"notes": ["Those differ slightly, which adds to the error of any difference between the runs, and can by itself fail a check.", "The field's first k-mesh was too coarse, so HSE06's response is from a finer one."]}, "run_times": {"this_property": ["HSE06 single point (8 atoms, 32 k-points): 9 s on 16 vCPUs (AMD EPYC).", "HSE06 DFPT permittivity and Born charges with their ground state (8 atoms, 32 k-points): 5.2 min on 16 vCPUs (AMD EPYC).", "HSE06 DFPT permittivity and Born charges with their ground state (8 atoms, 128 k-points, further k-points of its own for the field's response): 97 s on 16 vCPUs (AMD EPYC).", "Together these used 1.8 vCPU-hours."]}}